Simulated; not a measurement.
{"formula": "LaPt", "space_group": "Cmcm", "property": "cell", "units": {"volume": "Å³ per atom", "a": "Å", "b": "Å", "c": "Å"}, "notes": ["A calculated cell leaves out zero-point and thermal expansion, unless its method names them.", "The starting structure is a calculated one from the Materials Project, with 4 atoms in the primitive cell.", "A method without structure_from relaxed the crystal itself. Its time sums all of its runs on this crystal, with any search of magnetic orders. A method with structure_from starts from that ground state, whose runs its time leaves out, and so does one with relaxed_again_from, which then relaxes the crystal by its own method. Runs on elements and free atoms, which many crystals share, are mostly left out too. Machines differ, so like runs' times can differ severalfold. K-points are counted before symmetry."], "calculated": {"learned potentials": [{"method": "MACE-MPA-0 (a learned potential that was trained on PBE), at its own relaxed structure and not DFT's", "program": "UPET 0.3.1; MACE 0.3.16; ASE 3.30", "calculation": "a look by learned potentials", "values": {"volume": 25.59}, "vCPU_hours": 0.39, "longest_run": "The learned potentials MACE-MPA-0, PET-MAD, PET-OMat and PET-OMATPES, relaxation in each (4 atoms): 41 s on 4 vCPUs (AMD EPYC)", "time_is_shared_with": ["PET-MAD", "PET-OMATPES", "PET-OMat"]}, {"method": "PET-MAD (a learned potential that was trained on r²SCAN), at its own relaxed structure and not DFT's", "program": "UPET 0.3.1; MACE 0.3.16; ASE 3.30", "calculation": "a look by learned potentials", "values": {"volume": 25.09}, "vCPU_hours": 0.39, "longest_run": "The learned potentials MACE-MPA-0, PET-MAD, PET-OMat and PET-OMATPES, relaxation in each (4 atoms): 41 s on 4 vCPUs (AMD EPYC)", "time_is_shared_with": ["PET-OMATPES", "PET-OMat", "MACE-MPA-0"]}, {"method": "PET-OMat (a learned potential that was trained on PBE), at its own relaxed structure and not DFT's", "program": "UPET 0.3.1; MACE 0.3.16; ASE 3.30", "calculation": "a look by learned potentials", "values": {"volume": 25.51}, "vCPU_hours": 0.39, "longest_run": "The learned potentials MACE-MPA-0, PET-MAD, PET-OMat and PET-OMATPES, relaxation in each (4 atoms): 41 s on 4 vCPUs (AMD EPYC)", "time_is_shared_with": ["PET-MAD", "PET-OMATPES", "MACE-MPA-0"]}, {"method": "PET-OMATPES (a learned potential that was trained on r²SCAN), at its own relaxed structure and not DFT's", "program": "UPET 0.3.1; MACE 0.3.16; ASE 3.30", "calculation": "a look by learned potentials", "values": {"volume": 25.29}, "vCPU_hours": 0.39, "longest_run": "The learned potentials MACE-MPA-0, PET-MAD, PET-OMat and PET-OMATPES, relaxation in each (4 atoms): 41 s on 4 vCPUs (AMD EPYC)", "time_is_shared_with": ["PET-MAD", "PET-OMat", "MACE-MPA-0"]}], "the local density approximation": [{"method": "LDA", "program": "our DFT code", "values": {"volume": 23.74, "a": 3.914, "b": 10.896, "c": 4.452}, "vCPU_hours": 0.14, "longest_run": "Our DFT code, LDA single point (8 atoms, 192 k-points, spin-polarised, light settings): 13 s on 4 vCPUs (AMD EPYC)"}], "GGAs": [{"method": "AM05", "program": "VASP 6.6.1", "values": {"volume": 24.31, "a": 3.934, "b": 10.974, "c": 4.506}}, {"method": "BLYP", "program": "our DFT code", "values": {"volume": 27.27, "a": 4.081, "b": 11.653, "c": 4.587}, "vCPU_hours": 0.22, "longest_run": "Our DFT code, BLYP relaxation (4 atoms, 420 k-points, 11 steps): 15 s on 4 vCPUs (AMD EPYC)"}, {"method": "PBE", "program": "VASP 6.6.1", "values": {"volume": 25.56, "a": 4, "b": 11.167, "c": 4.578}}, {"method": "PBE", "program": "our DFT code", "values": {"volume": 25.58, "a": 3.997, "b": 11.179, "c": 4.579}, "vCPU_hours": 0.14, "longest_run": "Our DFT code, PBE single point (8 atoms, 192 k-points, spin-polarised, light settings): 12 s on 4 vCPUs (AMD EPYC)"}, {"method": "PBEsol", "program": "our DFT code", "values": {"volume": 24.34, "a": 3.941, "b": 10.974, "c": 4.502}, "vCPU_hours": 0.28, "longest_run": "Our DFT code, PBEsol relaxation (4 atoms, 2,160 k-points, 5 steps): 39 s on 16 vCPUs (Intel Xeon)"}, {"method": "PBEsol", "program": "VASP 6.6.1", "values": {"volume": 24.31, "a": 3.937, "b": 10.983, "c": 4.499}}, {"method": "revPBE", "program": "our DFT code", "values": {"volume": 26.07, "a": 4.021, "b": 11.252, "c": 4.61}, "vCPU_hours": 0.16, "longest_run": "Our DFT code, revPBE single point (8 atoms, 192 k-points, spin-polarised, light settings): 17 s on 4 vCPUs (AMD EPYC)"}, {"method": "RPBE", "program": "our DFT code", "values": {"volume": 26.27, "a": 4.03, "b": 11.283, "c": 4.622}, "vCPU_hours": 0.16, "longest_run": "Our DFT code, RPBE single point (8 atoms, 192 k-points, spin-polarised, light settings): 13 s on 4 vCPUs (AMD EPYC)"}], "GGAs with dispersion forces": [{"method": "BEEF-vdW", "program": "VASP 6.6.1", "values": {"volume": 26.14, "a": 4.003, "b": 11.256, "c": 4.641}}, {"method": "optB86b-vdW", "program": "VASP 6.6.1", "values": {"volume": 24.88, "a": 3.949, "b": 11.087, "c": 4.545}}, {"method": "optB88-vdW", "program": "VASP 6.6.1", "values": {"volume": 25.45, "a": 3.978, "b": 11.192, "c": 4.573}}, {"method": "PBE+D3", "program": "our DFT code", "values": {"volume": 24.55, "a": 3.937, "b": 11.014, "c": 4.53}, "vCPU_hours": 0.16, "longest_run": "Our DFT code, PBE+D3 single point (8 atoms, 192 k-points, spin-polarised, light settings): 15 s on 4 vCPUs (AMD EPYC)"}, {"method": "rev-vdW-DF2", "program": "VASP 6.6.1", "values": {"volume": 24.98, "a": 3.956, "b": 11.108, "c": 4.548}}, {"method": "revPBE+D3", "program": "our DFT code", "values": {"volume": 24.18, "a": 3.906, "b": 10.965, "c": 4.515}, "vCPU_hours": 0.15, "longest_run": "Our DFT code, revPBE+D3 single point (8 atoms, 192 k-points, spin-polarised, light settings): 16 s on 4 vCPUs (AMD EPYC)"}, {"method": "rVV10", "program": "VASP 6.6.1", "values": {"volume": 26.34, "a": 4.024, "b": 11.309, "c": 4.631}}, {"method": "vdW-DF-cx", "program": "VASP 6.6.1", "values": {"volume": 24.45, "a": 3.93, "b": 11.012, "c": 4.52}}, {"method": "vdW-DF2", "program": "VASP 6.6.1", "values": {"volume": 28.3, "a": 4.116, "b": 11.834, "c": 4.649}}, {"method": "vdW-DF3-opt2", "program": "VASP 6.6.1", "values": {"volume": 24.87, "a": 3.951, "b": 11.091, "c": 4.541}}], "meta-GGAs": [{"method": "LAK", "program": "VASP 6.6.1", "values": {"volume": 26.96, "a": 4.055, "b": 11.411, "c": 4.661}}, {"method": "MS2", "program": "VASP 6.6.1", "values": {"volume": 24.54, "a": 3.957, "b": 10.982, "c": 4.517}}, {"method": "revTPSS", "program": "VASP 6.6.1", "values": {"volume": 24.7, "a": 3.944, "b": 11.003, "c": 4.552}}, {"method": "r²SCAN", "program": "our DFT code", "values": {"volume": 25.3, "a": 3.987, "b": 11.176, "c": 4.541}, "vCPU_hours": 0.25, "longest_run": "Our DFT code, r²SCAN single point (8 atoms, 160 k-points, spin-polarised, light settings): 19 s on 4 vCPUs (AMD EPYC)"}, {"method": "r²SCAN", "program": "VASP 6.6.1", "values": {"volume": 25.28, "a": 3.989, "b": 11.148, "c": 4.547}}, {"method": "r²SCAN", "program": "ABINIT 10.8.3", "values": {"volume": 25.37, "a": 3.992, "b": 11.156, "c": 4.557}}, {"method": "r²SCAN+D3", "program": "our DFT code", "values": {"volume": 24.84, "a": 3.96, "b": 11.101, "c": 4.52}, "vCPU_hours": 0.27, "longest_run": "Our DFT code, r²SCAN+D3 relaxation (4 atoms, 2,112 k-points, 6 steps): 14 s on 16 vCPUs (AMD EPYC)"}, {"method": "r²SCAN+D4", "program": "our DFT code", "values": {"volume": 25.05, "a": 3.972, "b": 11.135, "c": 4.531}, "vCPU_hours": 0.32, "longest_run": "Our DFT code, r²SCAN+D4 single point (8 atoms, 192 k-points, spin-polarised, light settings): 24 s on 16 vCPUs (Intel Xeon)"}, {"method": "r²SCAN+rVV10", "program": "our DFT code", "values": {"volume": 24.89, "a": 3.964, "b": 11.106, "c": 4.523}, "vCPU_hours": 0.55, "longest_run": "Our DFT code, r²SCAN+rVV10 relaxation (4 atoms, 2,112 k-points, 6 steps): 50 s on 16 vCPUs (Intel Xeon)"}, {"method": "SCAN", "program": "VASP 6.6.1", "values": {"volume": 24.9, "a": 3.987, "b": 11.08, "c": 4.508}}], "hybrid functionals": [{"method": "B3LYP", "program": "our DFT code", "values": {"volume": 26.73, "a": 4.047, "b": 11.329, "c": 4.664}, "vCPU_hours": 5.4, "longest_run": "Our DFT code, B3LYP single point (4 atoms, 300 k-points, spin-polarised): 7.0 min on 16 vCPUs (Intel Xeon)"}, {"method": "HSE06", "program": "our DFT code", "values": {"volume": 25.35, "a": 3.986, "b": 11.055, "c": 4.602}, "vCPU_hours": 4.8, "longest_run": "Our DFT code, HSE06 relaxation (4 atoms, 300 k-points, 6 steps): 7.4 min on 16 vCPUs (AMD EPYC)"}, {"method": "HSE06", "program": "VASP 6.6.1", "values": {"volume": 25.29, "a": 3.965, "b": 11.751, "c": 4.343}}, {"method": "HSE06+D3", "program": "our DFT code", "values": {"volume": 23.81, "a": 3.887, "b": 10.874, "c": 4.506}, "vCPU_hours": 4.4, "longest_run": "Our DFT code, HSE06+D3 relaxation (4 atoms, 300 k-points, 7 steps): 6.4 min on 16 vCPUs (AMD EPYC)"}, {"method": "HSEsol", "program": "our DFT code", "values": {"volume": 24.57, "a": 3.953, "b": 10.93, "c": 4.549}, "vCPU_hours": 3.8, "longest_run": "Our DFT code, HSEsol relaxation (4 atoms, 300 k-points, 6 steps): 7.7 min on 16 vCPUs (Intel Xeon)"}, {"method": "PBE0", "program": "our DFT code", "values": {"volume": 25.41, "a": 3.972, "b": 11.113, "c": 4.606}, "vCPU_hours": 16, "longest_run": "Our DFT code, PBE0 single point, with its SCF unconverged (4 atoms, 300 k-points, spin-polarised): 29 min on 16 vCPUs (AMD EPYC)"}, {"method": "r²SCAN0", "program": "our DFT code", "values": {"volume": 25.34, "a": 3.98, "b": 11.113, "c": 4.583}, "vCPU_hours": 6.4, "longest_run": "Our DFT code, r²SCAN0 relaxation (4 atoms, 300 k-points, 5 steps): 7.6 min on 16 vCPUs (Intel Xeon)"}, {"method": "r²SCANh", "program": "our DFT code", "values": {"volume": 25.3, "a": 3.985, "b": 11.143, "c": 4.558}, "vCPU_hours": 5.0, "longest_run": "Our DFT code, r²SCANh single point (4 atoms, 300 k-points, spin-polarised): 6.5 min on 16 vCPUs (Intel Xeon)"}]}, "without_a_value": [{"methods": ["r²SCAN-L in VASP"], "why": "Our set-up doesn't run it."}, {"methods": ["OFR2 in VASP"], "why": "Our set-up doesn't run it."}]}